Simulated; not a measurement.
{"formula": "Ti10Ga3As3", "space_group": "P-62m", "property": "relaxed structure and formation energy", "method": {"name": "r²SCAN", "program": "dft", "known_error": "On alloys and other crystals with few anions or none in our tests, it missed measured formation enthalpies by 0.05 eV per atom and volumes by 1.5% on average. Its competing phases and elements may have used any of our builds. Put on one zero, their energies agreed within 0.13 meV per atom in nine of ten, but about one magnetic run in fifty ended in another state."}, "notes": ["A learned potential took the relaxation's first steps, and DFT finished it. No distortion of lower symmetry was looked for, except any that an order of spins or orbitals brings, so the crystal may be unstable against one.", "The hull is built from a list of measured and predicted phases of these elements, in the same method. Most of those were relaxed by a learned potential and then loosely by DFT, which in a few left the potential's cell as it was.", "In our tests the cohesive energies of 22 transition metals missed by 0.4 eV per atom on average, and a compound carries its elements' errors in proportion.", "The states at the Fermi level are averaged over about 0.1 eV.", "A label such as Ti1 counts that element's sites, in the structure's order.", "Our list of phases has no other structure of this formula, so none was compared."], "structure": {"cell": {"a": 7.546, "c": 5.187}, "sites": [["Ti", "3f", 0.2508, 0, 0], ["Ti", "3g", 0.7501, 0, 0.5], ["Ti", "4h", "1/3", "2/3", 0.2499], ["Ga", "3f", 0.6112, 0, 0], ["As", "3g", 0.3894, 0, 0.5]], "relaxed_in": "r²SCAN", "before_relaxation": {"source": "a calculated one, made by putting other elements into a structure from the Materials Project or the Crystallography Open Database and relaxing it with the learned potential PET-OMat", "space_group": "P-62m", "cell": {"a": 7.592, "c": 5.215}, "sites": [["Ti", "3f", 0.2513, 0, 0], ["Ti", "3g", 0.7493, 0, 0.5], ["Ti", "4h", "1/3", "2/3", 0.2492], ["Ga", "3f", 0.612, 0, 0], ["As", "3g", 0.389, 0, 0.5]]}}, "values": {"formation_energy_eV_per_atom": -0.764, "energy_above_hull_meV_per_atom": 2, "cohesive_energy_eV_per_atom": 4.76, "band_gap_eV": 0.0, "states_at_fermi_level_per_eV_per_atom": 0.55, "unenhanced_sommerfeld_coefficient_mJ_per_K2_per_mol_of_atoms": 1.29, "density_g_per_cm3": 5.92, "volume_Å3_per_atom": 15.99, "magnetic_order": "none", "dimensions_of_bonding": 3, "is_polar": false, "nearest_neighbours_Å": {"Ti–As": 2.58, "Ti–Ga": 2.58, "Ti–Ti": 2.59}, "neighbours": {"Ti1": "3 Ga (2 at 2.58 and 1 at 2.72 Å), 2 As at 2.80 Å and 10 Ti (4 at 3.16, 4 at 3.21 and 2 at 3.28 Å)", "Ti2": "3 As (2 at 2.58 and 1 at 2.72 Å), 2 Ga at 2.80 Å and 10 Ti (4 at 3.16, 4 at 3.21 and 2 at 3.27 Å)", "Ti3": "8 Ti (2 at 2.59 and 6 at 3.16 Å), 3 As at 2.67 Å and 3 Ga at 2.67 Å", "Ga": "9 Ti at 2.58 to 2.80 Å and 2 As at 3.09 Å", "As": "9 Ti at 2.58 to 2.80 Å and 2 Ga at 3.09 Å"}, "lowest_mixture_of_other_formulas": [{"formula": "Ti5GaAs2", "space_group": "I4/mcm", "share_of_atoms": 0.5, "formation_energy_eV_per_atom": -0.851, "structure_is_by_analogy": true}, {"formula": "Ti5Ga2As", "space_group": "Amm2", "share_of_atoms": 0.5, "formation_energy_eV_per_atom": -0.68, "structure_is_by_analogy": true}], "energy_above_that_mixture_meV_per_atom": 2}, "notes_on_the_results": {"notes": ["Through its 2 As, Ti1 shares corners with 16 Ti (Ti–As–Ti 71 to 136°). Through its 3 As, Ti2 shares edges with 4 Ti, and corners with 16 Ti (Ti–As–Ti 73 to 141°). Through its 3 As, Ti3 shares a face with 1 Ti, edges with 3 Ti, and corners with 15 Ti (Ti–As–Ti 71 to 144°). That count leaves out Ga.", "The formation energy is relative to ω-Ti (lower in r²SCAN than its usual form), α-Ga and black As (not its usual form).", "The relaxed crystal is itself among the listed phases, one built by analogy with a form of Ti₁₀Ge₃As₃.", "No lower state came from starting with parallel or opposed spins."]}, "run_times": {"relaxation_and_ground_state": ["The learned potential PET-MAD, first guess at the structure, which DFT may not use (16 atoms): 14 s on 4 vCPUs (AMD EPYC).", "r²SCAN single point, 8 runs (16 atoms): from 17 s (175 k-points, light settings) to 47 s (490 k-points) on 4 vCPUs (AMD EPYC), summing to 3.8 min.", "r²SCAN single point, 4 runs (spin-polarised, light settings): from 23 s (16 atoms, 175 k-points) to 41 s (32 atoms, 100 k-points) on 16 vCPUs (AMD EPYC), summing to 2.0 min.", "r²SCAN relaxation (16 atoms, 175 k-points, 5 steps): 15 s on 16 vCPUs (AMD EPYC).", "r²SCAN single point with band energies (16 atoms, 216 k-points, bands at 104 k-points): 22 s on 16 vCPUs (AMD EPYC).", "Together these used 59 vCPU-minutes."]}}